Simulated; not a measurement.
{"title": "Ti dissolved in CoSi₂", "series": ["Guests in CoSi₂, between the sites", "Guests in CoSi₂, on the Co site", "Guests in CoSi₂, on the Si site", "Ti in silicides, between the sites", "Ti in silicides, on a metal's site", "Ti in silicides, on a non-metal's site"], "method": "Plane-wave PAW DFT in our DFT code, in a neutral periodic cell of the ideal crystal, of fixed size, at 0 K, with no zero-point energy or spin–orbit coupling. The learned potential PET-OMat-S 1.0 proposed starting structures, and gives none of the values. r²SCAN relaxed them with quicker settings: a 2×2×2 k-mesh, a smearing of 0.2 eV, coarser grids, larger cores for a host's late metals, and plane waves that fade out around 390 eV. r²SCAN's energies are single points at those structures, on a 5×5×5 mesh (interpolated from a coarser one) with that cutoff at 510 eV and a search for lower electronic and magnetic states, and are extrapolated from a smearing of 0.1 eV to none. PBEsol, RPBE and optB86b-vdW gave single points on the coarse mesh, with spin only where r²SCAN has moments and with those structures stretched to each one's own lattice, and take r²SCAN's correction for the mesh.", "definitions": "A solution energy is that of putting one guest atom in the crystal, and is positive where that costs energy. The guest comes from hexagonal close-packed Ti. A removed host atom goes to a reservoir at either of two limits. Each is where the host meets that pure element (hexagonal close-packed Co; diamond-cubic Si) or, if that comes first, where the other element's vacancies cost nothing. Each method has its own limits, which are named as in r²SCAN. These are outer bounds, which ignore antisites, the host's other compounds and any that the guest would form. A relaxation volume is by how much the defect would swell a free crystal, from the cell's pressure. The strain energy is roughly what that swelling would take off the solution energy, and hasn't been taken off. A route's highest saddle includes the making of any vacancy, and so is its activation energy in equilibrium, along its easiest direction. Routes and sites that aren't listed aren't compared, and may be lower.", "known_errors": "These solution energies haven't been checked against measurements. Interstitials' barriers in compounds haven't been checked against measurements. In compounds, activation energies were on average 51% off the measured ones, and 9 of 10 were too high. That misses our mark for the values. In tests, a final mesh 1.6 times as dense moved 9 solution energies by 0.03 eV on average (0.9% of their size, and 0.06 eV at most). Cells of twice the size moved 15 solution energies by 0.05 eV on average (1.4% of their size, and 0.19 eV at most). VASP in our DFT code's place moved 9 solution energies by 0.01 eV on average (0.3% of their size, and 0.03 eV at most).", "doubts": ["Some of these results are doubtful; see the notes after them."], "host": {"name": "CoSi₂", "structure": "fluorite", "space_group": "Fm-3m (225)", "r²SCAN lattice constants, Å": [5.316, 5.316, 5.316], "r²SCAN bulk modulus, GPa": 197, "supercell": "192 sites, at least 15.04 Å from their images", "formation energy, eV per atom": {"r²SCAN": -0.41, "PBEsol": -0.58, "RPBE": -0.41, "optB86b-vdW": -0.45}, "r²SCAN mean Bader charges, e": {"Co": -1.16, "Si": 0.58}, "r²SCAN chemical potentials, in eV from the pure elements'": {"Co-rich": {"Co": 0.0, "Si": -0.62}, "Si-rich": {"Co": -1.23, "Si": 0.0}}}, "sites": {"on the Co site": {"solution energy, eV": {"against pure Co": {"r²SCAN": 2.15, "PBEsol": 2.38, "RPBE": 2.08, "optB86b-vdW": 2.18}, "Co-rich": {"r²SCAN": 2.15, "PBEsol": 2.38, "RPBE": 2.08, "optB86b-vdW": 2.18}, "Si-rich": {"r²SCAN": 0.92, "PBEsol": 0.65, "RPBE": 0.85, "optB86b-vdW": 0.84}}, "agreement": "r²SCAN, PBEsol, RPBE and optB86b-vdW put its value against pure Co from 2.08 to 2.38 eV, a spread of 14% of r²SCAN's value.", "in r²SCAN": {"guest's nearest atoms' distances, Å": {"Si": [2.38, 2.38, 2.38, 2.38, 2.77, 2.77, 2.77, 2.78]}, "guest's Bader charge, e": 1.13, "guest's Bader volume, Å³": 10.0, "guest's moment, μB": 0.0, "relaxation volume, Å³": 10.3, "those distances in the perfect crystal, Å": {"Si": [2.3, 2.3, 2.3, 2.3, 2.3, 2.3, 2.3, 2.3]}, "guest's distance from the site, Å": 0.91, "largest move of a host atom, Å": 0.45, "strain energy of the fixed cell, eV": 0.03, "atoms around the guest (x y z from it, Å)": "Si 1.64 -0.50 -1.64; Si -1.64 -0.50 1.64; Si 1.64 -0.50 1.64; Si -1.64 -0.51 -1.64; Si 1.31 2.05 -1.31; Si -1.31 2.05 1.31; Si -1.31 2.06 -1.31; Si 1.32 2.06 1.32; Co 2.62 -1.67 0.00; Co 0.00 -1.67 2.62; Co 0.00 -1.67 -2.62; Co -2.62 -1.67 0.00"}}, "on the Si site": {"solution energy, eV": {"against pure Si": {"r²SCAN": -0.12, "PBEsol": 0.03, "RPBE": -0.2, "optB86b-vdW": -0.25}, "Co-rich": {"r²SCAN": -0.73, "PBEsol": -0.84, "RPBE": -0.82, "optB86b-vdW": -0.92}, "Si-rich": {"r²SCAN": -0.12, "PBEsol": 0.03, "RPBE": -0.2, "optB86b-vdW": -0.25}}, "agreement": "r²SCAN, PBEsol, RPBE and optB86b-vdW put its value against pure Si from -0.25 to 0.03 eV, a spread of 233% of r²SCAN's value, and differ on its sign.", "in r²SCAN": {"guest's nearest atoms' distances, Å": {"Co": [2.35, 2.35, 2.35, 2.35], "Si": [2.69, 2.69, 2.69, 2.69, 2.69, 2.69]}, "guest's Bader charge, e": 1.42, "guest's Bader volume, Å³": 9.3, "guest's moment, μB": 0.0, "relaxation volume, Å³": 5.8, "those distances in the perfect crystal, Å": {"Co": [2.3, 2.3, 2.3, 2.3], "Si": [2.66, 2.66, 2.66, 2.66, 2.66, 2.66]}, "guest's distance from the site, Å": 0.0, "largest move of a host atom, Å": 0.05, "strain energy of the fixed cell, eV": 0.01, "atoms around the guest (x y z from it, Å)": "Co -1.36 -1.36 -1.36; Co 1.36 1.36 -1.36; Co -1.36 1.36 1.36; Co 1.36 -1.36 1.36; Si 0.00 0.00 2.69; Si 0.00 2.69 0.00; Si 2.69 0.00 0.00; Si -2.69 0.00 0.00; Si 0.00 0.00 -2.69; Si 0.00 -2.69 0.00"}}, "added, as an interstitial": {"solution energy, eV": {"r²SCAN": -1.18, "PBEsol": -1.19, "RPBE": -1.05, "optB86b-vdW": -1.08}, "agreement": "r²SCAN, PBEsol, RPBE and optB86b-vdW put it from -1.19 to -1.05 eV, a spread of 12% of r²SCAN's value.", "in r²SCAN": {"form": "The guest lies off the sites, 2.3 Å from the nearest.", "guest's nearest atoms' distances, Å": {"Si": [2.48, 2.48, 2.48, 2.48, 2.48, 2.48, 2.48, 2.48], "Co": [2.61, 2.61, 2.61, 2.62, 2.62, 2.62]}, "guest's Bader charge, e": 1.29, "guest's Bader volume, Å³": 8.1, "guest's moment, μB": 0.0, "relaxation volume, Å³": 12.2, "atoms around the guest (x y z from it, Å)": "Si 1.43 1.43 1.43; Si 1.43 -1.43 1.43; Si -1.43 -1.43 -1.43; Si 1.43 -1.43 -1.43; Si 1.43 1.43 -1.43; Si -1.43 -1.43 1.43; Si -1.43 1.43 1.43; Si -1.43 1.43 -1.43; Co 2.61 0.00 0.00; Co 0.00 0.00 2.61; Co 0.00 -2.61 0.00; Co 0.00 2.62 0.00; Co 0.00 0.00 -2.62; Co -2.62 0.00 0.00", "strain energy of the fixed cell, eV": 0.04}}}, "compared": {"Co-rich": {"lowest of these sites": {"r²SCAN": "interstitial", "PBEsol": "interstitial", "RPBE": "interstitial", "optB86b-vdW": "interstitial"}, "each route's highest saddle over the guest on its lowest site, eV": {"as an interstitial": {"r²SCAN": 3.24, "PBEsol": 3.11, "RPBE": 2.94, "optB86b-vdW": 3.06}, "by Co vacancies": {"r²SCAN": 6.59, "PBEsol": 7.05, "RPBE": 6.3, "optB86b-vdW": 6.51}}, "lowest of these routes": {"r²SCAN": "as an interstitial", "PBEsol": "as an interstitial", "RPBE": "as an interstitial", "optB86b-vdW": "as an interstitial"}}, "Si-rich": {"lowest of these sites": {"r²SCAN": "interstitial", "PBEsol": "interstitial", "RPBE": "interstitial", "optB86b-vdW": "interstitial"}, "each route's highest saddle over the guest on its lowest site, eV": {"as an interstitial": {"r²SCAN": 3.24, "PBEsol": 3.11, "RPBE": 2.94, "optB86b-vdW": 3.06}, "by Co vacancies": {"r²SCAN": 4.13, "PBEsol": 3.58, "RPBE": 3.82, "optB86b-vdW": 3.83}}, "lowest of these routes": {"r²SCAN": "as an interstitial", "PBEsol": "as an interstitial", "RPBE": "as an interstitial", "optB86b-vdW": "as an interstitial"}}}, "notes_on_the_results": {"doubts": ["The route by Co vacancies has doubts, which its own record lists."]}, "run_times": ["r²SCAN relaxation of the perfect supercell, in our DFT code (192 atoms): 121 s on 16 vCPUs (AMD EPYC).", "r²SCAN single points at the full cutoff, on the fine mesh with a search for lower electronic states, and on the coarse mesh, in our DFT code, 6 runs (192 to 193 atoms): 898 to 2,572 s each on 32 vCPUs (AMD EPYC, Intel Xeon).", "single points in PBEsol, RPBE, optB86b-vdW, in our DFT code, 4 runs (192 to 193 atoms): 211 to 1,383 s each on 8 vCPUs (AMD EPYC).", "relaxations of a reference crystal or molecule in each functional, in our DFT code, 8 runs (2 to 8 atoms): 6 to 29 s each on 8 vCPUs (AMD EPYC).", "a search for single sites' forms with the learned potential PET-OMat-S 1.0, which only proposes structures, 2 runs (192 atoms): 140 to 141 s each on 4 vCPUs (AMD EPYC).", "r²SCAN relaxations of one site, in our DFT code, 2 runs (192 atoms): 386 to 404 s each on 8 vCPUs (AMD EPYC).", "a search for forms and paths with the learned potential PET-OMat-S 1.0, which only proposes structures (193 atoms): 2,611 s on 8 vCPUs (AMD EPYC).", "a stretch of the search for the lowest path, which is many r²SCAN relaxations and elastic bands, in our DFT code, 2 runs (193 atoms): 1,841 to 3,808 s each on 16 vCPUs (AMD EPYC, Intel Xeon)."]}